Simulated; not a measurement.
{"fragment": "Al(CH3CH(CH2)CH3)2(dmap)", "formula": "AlC13H30NO", "abbreviations": {"CH3CH(CH2)CH3": "isobutyl, C4H9", "dmap": "1-dimethylamino-2-propoxide, C5H12NO"}, "face": "η₂-CuAl(001)", "about": "Part of a network of reactions for the thermal atomic layer deposition of CuAl on itself. The slab was cut from the crystal at rev-vdW-DF2's lattice (a = 12.064, b = 4.085, c = 6.914 Å), and is 11.3 Å thick, with its lowest 70% of atoms held and Al and Cu outermost. That cell is monoclinic, with β = 124.9°. In rev-vdW-DF2 it had the lowest surface energy of 43 endings of 6 low-index faces that aren't polar, each in its smallest cell, at chemical potentials midway between those of the film's equilibria with its two neighbouring solids. In rev-vdW-DF2's tests of this slab with Cl, CO and an adatom, a finer k-mesh than the energies' moved an energy of adsorption by up to 0.02 eV (1.6%), a wider cell (where the site was the same) by 0.01 eV (1.1%), and more held layers by 0.05 eV (3.6%), where the percentages are of those energies' mean size. The film is taken to be this form of the crystal, though it may grow in another, or be amorphous.", "method": "Plane-wave PAW DFT. rev-vdW-DF2 made the structures and vibrations, from starts that learned potentials proposed, and r²SCAN+rVV10, optB88-vdW and RPBE are single points on those structures. optB88-vdW is close kin to rev-vdW-DF2, so their agreement shows little, and RPBE has no dispersion, so it binds large fragments too weakly. A star marks what is adsorbed. Each fragment is alone in its cell on a clean face, where a film that grows is crowded and rough. Energies are electronic, with no zero-point energy unless they say so. The slab is Al72Cu66, with its lowest 96 atoms held, in a cell of 1.48 nm² by 30 Å, with a dipole correction. Its k-mesh is 2×2 shifted for structures and 3×3 shifted for energies, which are extrapolated from a Gaussian smearing of 0.2 eV. Each energy had a search for lower electronic states. rev-vdW-DF2's also tested for a magnet, and the other methods have spin only where it found one. Free molecules and solids were relaxed in rev-vdW-DF2 too, in cells and meshes of their own, and each method has one cutoff for them and the slab. Atoms count as bonded within 1.22 times the sum of their covalent radii plus 0.1 Å, and hollows of different stacking aren't told apart. Wavenumbers are with the slab held still, so by the reduced mass the stretch of a bond to one of its atoms is too low, by up to about half where that atom is much the lighter.", "search": "The learned potential PET-MAD relaxed 112 starts, which were made by docking it at random sites. It then tried 96 changes to the lowest. Another learned potential relaxed 144 more starts. DFT relaxed 5 of the proposed structures. Its state came from none of those searches' starts, but from a second search or a saddle's descent.", "known_errors": ["Against 9 binding energies of H, O and small molecules on Ru, Rh and Ir, derived from measurements, the mean absolute error was 0.33 eV (29% of the mean size) in rev-vdW-DF2, 0.49 (43%) in r²SCAN+rVV10, 0.33 (29%) in optB88-vdW and 0.29 (25%) in RPBE. In rev-vdW-DF2, all of them were too strong. RPBE's error is mostly that of NH₃ and two alkanes, which it binds too weakly or not at all. In rev-vdW-DF2, 7 differences between them of over 0.2 eV (0.61 on average) were 25% off, and 100% had the right sign. So rev-vdW-DF2 missed our pass mark (0.2 eV and 25%, with differences under 50% off and 85% right in sign). Trends between faces are barely tested. No measured case had a halogen, a precursor or a large ligand, or was on Mo or a compound.", "In all 26 whole reactions that were checked against tabulated enthalpies (of metal halides, carbonyls and RuO₄), all four methods put the way from the gaseous precursor to the film too far uphill, by a mean 1.6 to 1.9 eV a molecule (47% to 57% of the mean size). Their spread doesn't show this error, and how it's shared among the steps is unknown.", "A random 75 early fragments were searched again, about three times as hard and from another seed. In rev-vdW-DF2 that found a state over 0.1 eV lower (3% of a mean formation energy) in 6 of them, by at most 0.8 eV. The larger ones among them had had about 50 to 65 starts on PET-MAD, where later ones have 112."], "first_starts_that_became_something_else_on_PET-MAD": {"Al(CH3CH(CH2)CH3)(dmap)* + CH3CH(CH2)CH3*": 16, "Al(dmap)* + 2 CH3CH(CH2)CH3*": 1}, "adsorption_energy_eV": {"reaction": "Al(CH3CH(CH2)CH3)2(dmap)(g) → Al(CH3CH(CH2)CH3)2(dmap)*", "rev-vdW-DF2": -2.29, "r²SCAN+rVV10": -2.52, "optB88-vdW": -2.5, "RPBE": -0.11, "range": "2.41 eV, 130% of their mean size (0.23 eV without RPBE)", "signs": "agree"}, "formation_energy_eV": {"reaction": "Al(solid) + 13 CH4(g) + H2O(g) + NH3(g) → Al(CH3CH(CH2)CH3)2(dmap)* + 13.5 H2(g)", "rev-vdW-DF2": 5.79, "r²SCAN+rVV10": 6.68, "optB88-vdW": 5.23, "RPBE": 10.83, "range": "5.60 eV, 79% of their mean size (1.45 eV without RPBE)", "signs": "agree"}, "desorption": {"about": "Whole, by detailed balance with an ideal gas, assuming that every collision sticks with no barrier, on 15 sites a nm². It may react sooner. The adsorbate's atoms vibrate harmonically on a rigid slab, with imaginary modes and those under 50 cm⁻¹ raised to that, which understates the entropy of what is loosely bound.", "°C": [200, 300, 400], "rev-vdW-DF2_zero_point_change_on_adsorbing_eV": 0.0, "free_energy_of_adsorption_at_10_Pa_eV": {"rev-vdW-DF2": [-0.73, -0.41, -0.1], "r²SCAN+rVV10": [-0.96, -0.64, -0.33], "optB88-vdW": [-0.95, -0.63, -0.31]}, "log10_rate_constant_per_s": {"rev-vdW-DF2": [-4.1, 0.0, 2.9], "r²SCAN+rVV10": [-6.5, -2.0, 1.2], "optB88-vdW": [-6.4, -1.9, 1.3], "range": [2.4, 2.0, 1.7]}, "unbound_at_this_structure_or_too_weakly_bound_for_a_rate_in": ["RPBE"]}, "in_rev-vdW-DF2": {"bonded": "Al to 2 Al and 1 Cu; O to 1 Al; N to 1 Al", "bonds_to_the_slab_Å": {"Al1–Cu(s)": [2.46], "Al1–Al(s)": [2.92, 2.93], "O34–Al(s)": [1.89], "N38–Al(s)": [2.19]}, "own_bonds_Å": {"Al1–C2": 2.05, "C2–C5": 1.54, "C5–C7": 1.53, "C5–C11": 1.53, "Al1–C15": 2.0, "C15–C18": 1.54, "C18–C20": 1.53, "C18–C24": 1.53, "C28–C32": 1.52, "Al1–O34": 1.91, "C32–O34": 1.45, "C32–C35": 1.54, "C35–N38": 1.5, "N38–C39": 1.49, "N38–C43": 1.49}, "bader_charge_e": -0.46, "bader_charges_e": {"Al1": 2.18, "C2": -0.68, "C5": 0.08, "C7": 0.02, "C11": 0.02, "C15": -0.64, "C18": 0.08, "C20": 0.02, "C24": 0.02, "C28": 0.01, "C32": 0.46, "O34": -1.44, "C35": 0.27, "N38": -1.1, "C39": 0.28, "C43": 0.27}, "work_function_eV": {"clean": 4.1, "with_it": 3.27}, "d_band_centre_of_the_bonded_atoms_when_clean_eV": -3.42, "largest_move_of_a_slab_atom_Å": 0.4, "wavenumbers_cm-1": "41 48 53 65 68 71 77 80 94 95 116 126 150 158 164 184 204 218 229 234 237 239 246 263 268 279 288 295 317 330 348 371 388 391 408 422 425 452 492 546 559 572 586 625 645 801 806 819 849 893 894 907 912 929 932 937 938 978 988 995 999 1030 1043 1054 1073 1089 1113 1137 1139 1143 1158 1164 1166 1179 1212 1214 1271 1272 1294 1297 1300 1306 1332 1340 1341 1345 1358 1361 1368 1372 1383 1385 1410 1414 1420 1427 1428 1431 1434 1434 1437 1440 1443 1444 1448 1450 1451 1452 2753 2756 2864 2869 2876 2883 2890 2903 2913 2914 2914 2915 2918 2923 2945 2954 2976 2976 2978 2981 2983 2984 2990 2999 3001 3003 3004 3013 3034 3051", "poses_and_their_eV_above_it_on_the_structures_mesh": [["Al to 2 Al and 1 Cu; O to 1 Al; N to 1 Al", 0.0], ["Al to 2 Al and 1 Cu; O to 1 Al; N to 1 Al", 0.26], ["Al to 1 Al and 1 Cu; O to 1 Al; N to 1 Al", 0.28], ["Al to 2 Al and 1 Cu; O to 1 Al; N to 1 Al", 0.29], ["Al to 1 Al and 1 Cu; O to 1 Al; N to 1 Al", 0.37]], "structure_Å": "Al1 0.00 0.00 2.16; C2 -1.80 0.90 2.54; H3 -2.53 0.06 2.52; H4 -2.28 1.59 1.80; C5 -1.90 1.66 3.88; H6 -1.39 1.08 4.67; C7 -1.21 3.03 3.79; H8 -0.15 2.93 3.50; H9 -1.69 3.65 3.02; H10 -1.25 3.57 4.75; C11 -3.36 1.84 4.30; H12 -3.92 2.39 3.53; H13 -3.86 0.86 4.43; H14 -3.45 2.39 5.25; C15 1.44 0.34 3.51; H16 1.06 0.16 4.54; H17 1.62 1.43 3.45; C18 2.77 -0.40 3.33; H19 3.03 -0.40 2.25; C20 2.68 -1.87 3.77; H21 3.64 -2.39 3.62; H22 1.92 -2.41 3.19; H23 2.42 -1.93 4.84; C24 3.93 0.31 4.05; H25 4.04 1.34 3.69; H26 3.75 0.34 5.14; H27 4.89 -0.21 3.88; C28 -1.39 -2.13 4.17; H29 -2.06 -2.78 4.76; H30 -1.83 -1.12 4.15; H31 -0.42 -2.09 4.68; C32 -1.23 -2.70 2.77; H33 -2.21 -2.72 2.25; O34 -0.36 -1.86 1.97; C35 -0.65 -4.13 2.83; H36 0.25 -4.19 2.20; H37 -0.35 -4.37 3.87; N38 -1.58 -5.21 2.36; C39 -2.85 -5.17 3.13; H40 -3.42 -4.27 2.89; H41 -3.46 -6.04 2.84; H42 -2.64 -5.21 4.21; C43 -0.91 -6.50 2.69; H44 -1.55 -7.33 2.36; H45 0.05 -6.56 2.17; H46 -0.74 -6.56 3.78; Cu(s) 0.94 0.23 -0.10; Al(s) 0.19 -2.16 0.19; Al(s) -1.03 1.68 0.01; Al(s) -2.02 -5.14 0.22"}, "run_times": ["a search for a fragment's poses with the learned potential PET-MAD (184 atoms): 2,696 s on 16 vCPUs (AMD EPYC).", "relaxations with a learned potential, and not DFT (184 atoms): 22 s on one shared H100.", "rev-vdW-DF2 relaxation of a slab, 6 runs (138 to 184 atoms): 83 to 671 s each on 16 vCPUs (AMD EPYC, Intel Xeon).", "rev-vdW-DF2 single point on a slab, with a search for lower electronic states, 2 runs (138 atoms): 58 to 892 s each on 16 vCPUs (AMD EPYC, Intel Xeon).", "r²SCAN+rVV10 single point on a slab, with a search for lower electronic states, 2 runs (138 to 184 atoms): 311 to 363 s each on 16 vCPUs (AMD EPYC).", "optB88-vdW single point on a slab, with a search for lower electronic states, 2 runs (138 to 184 atoms): 108 to 238 s each on 16 vCPUs (AMD EPYC, Intel Xeon).", "RPBE single point on a slab, with a search for lower electronic states, 2 runs (138 to 184 atoms): 142 to 166 s each on 16 vCPUs (Intel Xeon).", "a run of the DFT code that needed more memory (184 atoms): 1,173 s on 16 vCPUs (Intel Xeon).", "rev-vdW-DF2 single point on a slab, with a search for lower electronic states (184 atoms): 434 s on 32 vCPUs (Intel Xeon).", "rev-vdW-DF2 force constants of an adsorbate by finite differences in the DFT code, 8 runs (184 atoms): 1,177 to 2,676 s each on 16 vCPUs (AMD EPYC, Intel Xeon)."]}